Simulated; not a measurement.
{"formula": "Tl3V5O14", "space_group": "P31m", "property": "Seebeck coefficient against doping and temperature", "of": {"carriers": "electrons"}, "method": {"name": "Boltzmann equation at a constant relaxation time, on r²SCAN's bands with spin–orbit coupling", "program": "The DFT code and BoltzTraP2 26.3.1", "known_error": "In our only tests with gaps over 1 eV in r²SCAN, on three oxides and TiCoSb, whose gaps reach 2.2 eV, it fell short of all 14 measured coefficients, typically by a third."}, "notes": ["BoltzTraP2 interpolated the bands from 66 k-points that symmetry leaves distinct, and misses further points near the edges by about 1 meV.", "Each mass is that of one parabolic band with as many electrons and the same conductivity or Seebeck coefficient.", "While one sign of carrier conducts, the coefficient depends on how the relaxation time changes with energy, and not on its length. The second set of values has scattering in proportion to the density of states, which in doped crystals missed measurements by more, nearly always falling short, and sometimes had the wrong sign.", "The highest power factor is sought among the dopings of 10¹⁷ to 10²¹ per cm³ that give the coefficient the carriers' own sign, and leave the Fermi level within 0.5 eV of the gap.", "Doping only moves the Fermi level in the static crystal's bands, which is crude at 10²¹ per cm³. Phonon drag and polarons are left out, and whether the crystal can be so doped or so heated isn't calculated.", "The remaining notes are on the crystal's structure and ground state.", "In our tests on thirteen oxides of pentavalent V, the gap in r²SCAN was from 13% narrower than the measured one to 30% wider, and more often wider."], "caution": "Some of these results are doubtful; see the notes after them.", "structure": {"cell": {"a": 8.685, "c": 5.183}, "sites": [["Tl", "3c", 0.3889, 0, 0], ["V", "2b", "1/3", "2/3", 0.4713], ["V", "3c", 0.7719, 0, 0.4792], ["O", "2b", "1/3", "2/3", 0.7857], ["O", "3c", 0.1676, 0, 0.409], ["O", "3c", 0.7539, 0, 0.7856], ["O", "6d", 0.1688, 0.7072, 0.3558]], "relaxed_in": "r²SCAN", "starting_structure": "a measured one from the Crystallography Open Database"}, "values": {"net_doping_per_cm3": [1e+18, 1e+19, 1e+20, 1e+21], "seebeck_coefficient_microvolt_per_K": {"300 K": [-699, -501, -304, -118], "600 K": [-758, -560, -361, -163], "900 K": [-780, -582, -383, -181]}, "seebeck_coefficient_with_scattering_by_density_of_states_microvolt_per_K": {"300 K": [-652, -454, -261, -91], "600 K": [-726, -528, -330, -134], "900 K": [-756, -557, -359, -158]}, "seebeck_coefficient_by_axis_microvolt_per_K": {"a": {"300 K": [-700, -501, -304, -118], "600 K": [-758, -560, -362, -163], "900 K": [-780, -582, -383, -181]}, "c": {"300 K": [-648, -450, -254, -79], "600 K": [-728, -530, -333, -145], "900 K": [-767, -569, -371, -175]}}, "conductivity_over_relaxation_time_1e18_per_ohm_m_s": {"300 K": [0.013, 0.13, 1.3, 12], "600 K": [0.01, 0.1, 1.0, 9.1], "900 K": [0.0078, 0.078, 0.77, 7.0]}, "conductivity_over_relaxation_time_by_axis_1e18_per_ohm_m_s": {"a": {"300 K": [0.019, 0.19, 1.9, 17], "600 K": [0.015, 0.15, 1.5, 14], "900 K": [0.012, 0.12, 1.2, 10]}, "c": {"300 K": [0.0002, 0.002, 0.019, 0.12], "600 K": [0.00011, 0.0011, 0.011, 0.087], "900 K": [7.8e-05, 0.00078, 0.0077, 0.066]}}, "fermi_level_above_the_conduction_band_bottom_eV": {"300 K": [-0.15, -0.09, -0.03, 0.06], "600 K": [-0.35, -0.23, -0.11, 0.02], "900 K": [-0.57, -0.4, -0.22, -0.02]}, "conductivity_mass_in_electron_masses": {"300 K": [2.2, 2.2, 2.2, 2.4], "600 K": [2.8, 2.8, 2.8, 3.1], "900 K": [3.6, 3.6, 3.7, 4.0]}, "seebeck_mass_in_electron_masses": {"300 K": [4.9, 4.9, 4.9, 4.4], "600 K": [3.9, 3.9, 3.8, 3.4], "900 K": [3.1, 3.1, 3.0, 2.7]}, "highest_power_factor_over_relaxation_time_1e10_W_per_m_K2_s": {"300 K": 18, "600 K": 25, "900 K": 23}, "doping_at_that_power_factor_per_cm3": {"300 K": 5e+20, "600 K": 7e+20, "900 K": 8e+20}, "seebeck_coefficient_at_that_power_factor_microvolt_per_K": {"300 K": -168, "600 K": -189, "900 K": -198}, "gap_of_these_bands_eV": 2.07}, "ground_state": {"method": "r²SCAN", "program": "dft", "energy_above_hull_meV_per_atom": 0, "magnetic_order": "none"}, "notes_on_the_results": {"notes": ["The bands have a gap of 2.07 eV, against a gap of 2.09 eV without spin–orbit coupling.", "Within 0.3 eV of their bottom, the conduction bands have minima at A (one valley) and at A (one valley, 0.02 eV higher). Valleys with a barrier of under 15 meV between them count as one.", "The values without an axis are for grains of all orientations side by side. It can conduct under 5% as well along c as it does at best, so the coefficient there is of little use."]}, "run_times": {"this_property": ["r²SCAN+SOC single point with band energies, 2 runs (22 atoms, 45 k-points): 43 s (bands at 26 k-points) and 78 s (bands at 76 k-points) on 16 vCPUs.", "BoltzTraP2, band interpolation and Boltzmann transport (22 atoms, 30 bands, 66 irreducible k-points): 7 s on 4 vCPUs (Intel Xeon).", "BoltzTraP2, band interpolation and search for valleys (22 atoms, 30 bands, 66 irreducible k-points): 2 s on 4 vCPUs (Intel Xeon).", "Together these used 33 vCPU-minutes."]}}